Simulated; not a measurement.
{"defect": "interstitial H", "place": "5.6 Å into the Al₀.₂₅Ga₀.₇₅As from interface 1, the (001) interface of GaAs under Al₀.₂₅Ga₀.₇₅As", "stack": "Al₀.₂₅Ga₀.₇₅As on GaAs(001)", "series": ["interstitial H in a stack of Al₀.₂₅Ga₀.₇₅As on GaAs(001), by its depth at interface 1, the (001) interface of GaAs under Al₀.₂₅Ga₀.₇₅As"], "model": "The clean cell has 192 atoms and is 11.3 × 11.3 Å in the plane. It repeats 18 Å of GaAs and 16 Å of Al₀.₂₅Ga₀.₇₅As, with no vacuum. The cell is a coherent (001) superlattice of 18 Å of GaAs and 16 Å of Al₀.₂₅Ga₀.₇₅As, with GaAs's r²SCAN lattice constant in the plane (a = 5.668 Å). An alloy is ordered, so that each site's four neighbours have their sublattice's mean composition, and its band edges differ somewhat from a random one's. The alloy's cation planes are in turn pure Ga and half Al, so its nearest Al lies 3.5 Å from interface 1 and 0.7 Å from interface 2. It was built from the ideal lattices, and r²SCAN relaxed its atoms and its period.", "method": "Plane-wave PAW DFT in our DFT code, with waves that fade out about a cutoff of 510 eV and end at 561, the one k-point (¼, ¼, ¼) and 0.01 eV of Gaussian smearing. The meta-GGA r²SCAN and the screened hybrid HSE06 each relaxed all the atoms, at a fixed lattice. The learned potential PET-MAD, which knows no charge, relaxed 74 starts near this site and proposed 32 forms. Rough neutral single points, and then the relaxed states' orbitals, suggested which charges could be stable with the Fermi level between about -0.2 and 1.5 eV on HSE06's scale below. No charge past ±4 was tried, nor past ±2 in a cell that differs from the clean one only by an O atom or an added H. r²SCAN relaxed the likeliest forms, and some that were built by rule, with the charge +1, 0 or −1. In each charge that it held, it also relaxed any new form among the lowest two that another learned potential found from those forms and 32 or more distortions. That search had two rounds, whose starts and forms are counted together, repeats included. The second had more and other distortions, and handed up to twice as many forms to r²SCAN. HSE06 relaxed the lowest of them and further starts, with the charge +1, 0 or −1. Each charge's lowest state was then solved again, in every functional, with a free spin and a search for lower electronic states. A charge counts only if it stays at the defect. Its periodic images are removed by this study's own solution of Komsa and Pasquarello's model, with a Gaussian charge and a fitted dipole between layers of calculated permittivity, lined up at the far atoms. As a check, HSE06 relaxed each state again in a cell of twice the area, without that search. A layer's band edges are calculated apart, in the same functional on a k-mesh, and lined up by the potential at its inner atoms. They are the bulk material's, and lack a thin layer's confinement, though a monolayer's are those of the lone sheet. A crystal's have r²SCAN's shift from spin–orbit coupling, which nothing else has, and a glass's lie in the tails of its bands. No energy has vibrations or temperature.", "known_errors": "Against 10 measured levels of dangling bonds at Si and SiC under SiO₂, HSE06 was 0.58 eV off on average (28% of the gap). That failed our check, as it did no better between like cases than predicting no change. On Si its +1/0 levels were on average 0.31 eV too low (28%), and its 0/−1 levels 0.13 eV too high (12%). On SiC those of a C adatom over a second-layer C, which may not be the measured centre, were 2.01 eV too high (62%). Against 46 measured levels of main-group defects in bulk crystals, placed in the middle of such stacks' channels, HSE06 gave a value for 43, and was 0.13 eV off on average (7% of the gap). That missed our marks, but beat predicting no change between like cases. Against 24 measured levels of transition metals placed likewise, HSE06 was 0.18 eV off on average (13% of the gap). That passed our check. Against 7 measured valence offsets of heterojunctions, HSE06 was 0.12 eV off on average (23% of their size). That missed our marks, but beat predicting no change between like cases. HSE06's isotropic hyperfine couplings were a median of 22% from 9 measured ones. That missed our marks, but beat predicting no change between like cases. A 4×4 k-mesh moved r²SCAN's formation energies of seven defects by up to 0.03 eV (about 1%) in a stack on Si that is 12 Å wide, and a Si vacancy's by 0.18 eV (about 5%) in one of 11 Å. The search for forms had one round unless the method says two, and it can miss a lower one, above all in a glass. After one round, a harder search put some charge over 0.1 eV lower in r²SCAN in 18 of 70 random defects, by 0.55 eV on average (19% of those formation energies) and up to 1.3. After two, a third round did so in 8 of 50 others, by 0.47 eV on average (23% of those formation energies) and up to 1.0. A state with fewer than two unpaired electrons had our DFT code's light search for lower electronic states, and its standard one lowered none of 180 such states. In 139 defects, VASP's r²SCAN levels on the same structures differed by 0.02 eV on average (0.8% of the first layer's HSE06 gap).", "notes": ["In charge −1 it lies 7.7 Å into the Al₀.₂₅Ga₀.₇₅As from interface 2, the (001) interface of Al₀.₂₅Ga₀.₇₅As under GaAs."], "conventions": "Edges, levels and orbitals count from each functional's own valence edge of GaAs, where that layer comes nearest to the defect. A formation energy has the Fermi level there, and exchanges atoms with H₂ molecules. Atoms keep their numbers in the clean stack. The near atoms' places count from the defect's centre, with z across the layers. Each is at its periodic image nearest that, so a bond may cross the cell's edge. An IAO charge is an atom's charge in our DFT code's intrinsic atomic orbitals. A distortion includes any shift of whole layers against each other, which so small a cell can exaggerate.", "band_edges_eV": {"HSE06": {"GaAs": {"valence": 0.0, "conduction": 1.25}, "Al₀.₂₅Ga₀.₇₅As": {"valence": -0.14, "conduction": 1.44}}, "HISS": {"GaAs": {"valence": 0.0, "conduction": 1.62}, "Al₀.₂₅Ga₀.₇₅As": {"valence": -0.15, "conduction": 1.8}}, "TASK": {"GaAs": {"valence": 0.0, "conduction": 1.56}, "Al₀.₂₅Ga₀.₇₅As": {"valence": -0.16, "conduction": 1.76}}, "r²SCAN": {"GaAs": {"valence": 0.0, "conduction": 0.85}, "Al₀.₂₅Ga₀.₇₅As": {"valence": -0.14, "conduction": 1.06}}, "G₀W₀ from HSE06, in the bulk crystal, on HSE06's scale, with no like correction to the defect's levels": {"known_error": "G₀W₀'s edges aren't shown to be better than the hybrids'. It has no vertex terms or vibrations, its gap of Si is 1.41 eV, or 26% over the 1.12 measured at room temperature, and a start from r²SCAN made seven crystals' gaps 6 to 15% narrower.", "GaAs": {"valence": -0.58, "conduction": 0.91}, "Al₀.₂₅Ga₀.₇₅As": {"valence": -0.73, "conduction": 1.12}}}, "lowest held charges as the Fermi level rises through the gap of GaAs": {"HSE06": ["+1", "−1"], "HISS": ["+1", "−1"], "TASK": ["+1", "−1"], "r²SCAN": ["+1", "−1"]}, "charge_transition_levels": [{"charges": "+1/0", "eV": {"HSE06": 1.19, "HISS": 1.38, "TASK": 1.15, "r²SCAN": 0.9}, "against GaAs": {"in the gap": ["HSE06", "HISS", "TASK"], "over the conduction edge": ["r²SCAN"]}, "in_HSE06": {"both_charges_can_be_the_lowest": false, "mass_weighted_distortion_angstrom_root_u": 2.7, "from the edges of GaAs, eV": {"over_valence": 1.19, "under_conduction": 0.06}, "from the edges of Al₀.₂₅Ga₀.₇₅As, eV": {"over_valence": 1.32, "under_conduction": 0.25}, "at the fixed atoms of charge +1": {"vertical_level_eV": 1.42, "relaxation_energy_eV": 0.23}, "at the fixed atoms of charge 0": {"vertical_level_eV": 0.83, "relaxation_energy_eV": 0.36}, "eV in a cell of twice the area": 1.24}}, {"charges": "+1/−1", "eV": {"HSE06": 0.65, "HISS": 0.88, "TASK": 0.61, "r²SCAN": 0.45}, "against GaAs": {"in the gap": ["HSE06", "HISS", "TASK", "r²SCAN"]}, "in_HSE06": {"both_charges_can_be_the_lowest": true, "mass_weighted_distortion_angstrom_root_u": 8.6, "note": "The two charges differ in their bonds, so the distortion and any relaxation energy include that rebonding, which may have a barrier.", "from the edges of GaAs, eV": {"over_valence": 0.65, "under_conduction": 0.59}, "from the edges of Al₀.₂₅Ga₀.₇₅As, eV": {"over_valence": 0.79, "under_conduction": 0.78}, "eV in a cell of twice the area": 0.66}}, {"charges": "0/−1", "eV": {"HSE06": 0.12, "HISS": 0.37, "TASK": 0.08, "r²SCAN": 0.0}, "against GaAs": {"in the gap": ["HSE06", "HISS", "TASK", "r²SCAN"]}, "in_HSE06": {"both_charges_can_be_the_lowest": false, "mass_weighted_distortion_angstrom_root_u": 8.7, "note": "The two charges differ in their bonds, so the distortion and any relaxation energy include that rebonding, which may have a barrier.", "from the edges of GaAs, eV": {"over_valence": 0.12, "under_conduction": 1.12}, "from the edges of Al₀.₂₅Ga₀.₇₅As, eV": {"over_valence": 0.26, "under_conduction": 1.31}, "eV in a cell of twice the area": 0.08}}], "U = E(q+1) + E(q−1) − 2E(q), in eV, by q": {"0": {"HSE06": -1.06, "HISS": -1.0, "TASK": -1.08, "r²SCAN": -0.9}}, "charge_states": [{"charge": "+1", "formation_energy_eV": {"HSE06": 0.83, "HISS": 0.67, "r²SCAN": 1.01}, "in_HSE06": {"net_spin_moment_mu_B": 0, "atoms": [{"atom": "H193", "bonds_angstrom": {"As130": 1.527, "Ga138": 1.887}, "bond_angles_degrees": [179.7], "iao_charge": -0.05}, {"atom": "As130", "bonds_angstrom": {"H193": 1.527, "Al122": 2.469, "Ga142": 2.471, "Ga126": 2.471}, "bond_angles_degrees": [101.4, 102.0, 102.0, 115.8, 116.0, 116.0], "iao_charge": 0.05, "iao_charge_in_the_clean_stack": -0.14}, {"atom": "Ga138", "bonds_angstrom": {"H193": 1.887, "As152": 2.404, "As136": 2.405, "As146": 2.407}, "bond_angles_degrees": [96.4, 97.4, 97.7, 118.2, 118.3, 118.8], "iao_charge": 0.21, "iao_charge_in_the_clean_stack": 0.09}], "new_bonds_angstrom": {"As130–H193": 1.53, "Ga138–H193": 1.89}, "broken_bonds_angstrom": {"As130–Ga138": 3.41}, "largest_move_of_a_host_atom_angstrom": {"within 5 Å": 0.57, "beyond": 0.08}, "included_correction_for_periodic_images_eV": 0.04, "near_atoms_angstrom": {"H193": [0.02, -0.03, 0.01], "As130": [0.9, -0.91, -0.87], "Ga138": [-1.06, 1.05, 1.11], "Ga126": [2.19, 0.77, -2.15], "Al122": [-0.78, -2.19, -2.16], "As136": [-2.2, 2.2, -0.67], "Ga142": [2.18, -2.18, 0.82], "As146": [0.71, 2.21, 2.26], "As152": [-2.22, -0.71, 2.26], "As114": [0.68, 2.15, -3.49], "As120": [-2.16, -0.68, -3.49], "As135": [-2.16, -3.52, -0.64], "As134": [3.52, 2.16, -0.64], "Al121": [-0.71, 3.58, -2.07], "As150": [3.51, -0.67, 2.21], "Ga128": [-3.59, 0.71, -2.07], "As145": [0.67, -3.52, 2.2]}}, "change of HSE06's formation energy in a cell of twice the area, eV": 0.02, "higher_forms_without_the_electronic_search": {"r²SCAN": [{"eV_higher": 0.04, "net_spin_moment_mu_B": 0, "new_bonds_angstrom": {"Ga138–H193": 1.84, "As146–H193": 1.54}, "broken_bonds_angstrom": {"Ga138–As146": 3.38}}]}}, {"charge": "0", "formation_energy_eV": {"HSE06": 2.02, "HISS": 2.04, "r²SCAN": 1.91}, "in_HSE06": {"net_spin_moment_mu_B": 1, "atoms": [{"atom": "H193", "bonds_angstrom": {"Ga138": 1.671, "As130": 1.706}, "bond_angles_degrees": [177.5], "iao_charge": -0.07}, {"atom": "As130", "bonds_angstrom": {"H193": 1.706, "Ga142": 2.417, "Al122": 2.419, "Ga126": 2.427}, "bond_angles_degrees": [98.1, 98.9, 99.6, 117.3, 117.8, 118.0], "iao_charge": -0.08, "iao_charge_in_the_clean_stack": -0.14}, {"atom": "Ga138", "bonds_angstrom": {"H193": 1.671, "As136": 2.422, "As152": 2.431, "As146": 2.431}, "bond_angles_degrees": [101.1, 103.4, 103.7, 115.2, 115.3, 115.4], "iao_charge": 0.06, "iao_charge_in_the_clean_stack": 0.09}], "new_bonds_angstrom": {"As130–H193": 1.71, "Ga138–H193": 1.67}, "broken_bonds_angstrom": {"As130–Ga138": 3.38}, "largest_move_of_a_host_atom_angstrom": {"within 5 Å": 0.55, "beyond": 0.1}, "hirshfeld_spins": {"As130": 0.32, "Ga138": 0.19, "H193": 0.05}, "hyperfine_couplings_MHz": [{"atom": "Ga138", "isotope": "Ga-69", "isotropic": 1048.2, "principal_values": [983.6, 983.9, 1177.1]}, {"atom": "As130", "isotope": "As-75", "isotropic": 309.8, "principal_values": [187.1, 188.6, 553.9]}, {"atom": "As136", "isotope": "As-75", "isotropic": 70.0, "principal_values": [62.5, 65.1, 82.3]}, {"atom": "H193", "isotope": "H-1", "isotropic": 12.7, "principal_values": [-5.1, -5.0, 48.4]}], "localised_orbitals": [{"eV": 0.89, "spin": "up", "filling": 1.0, "share_on_the_near_atoms": 0.7, "largest_shares": {"As130": 0.26, "H193": 0.15, "Ga138": 0.12}}], "included_correction_for_periodic_images_eV": 0.0, "near_atoms_angstrom": {"H193": [0.0, 0.0, 0.0], "Ga138": [-0.95, 0.95, 1.0], "As130": [0.99, -1.01, -0.96], "Ga126": [2.2, 0.73, -2.15], "Al122": [-0.74, -2.2, -2.16], "Ga142": [2.18, -2.18, 0.79], "As136": [-2.21, 2.22, -0.63], "As152": [-2.23, -0.67, 2.27], "As146": [0.68, 2.23, 2.28], "As114": [0.68, 2.14, -3.47], "As120": [-2.15, -0.69, -3.47], "As135": [-2.15, -3.51, -0.64], "As134": [3.51, 2.15, -0.64], "Al121": [-0.73, 3.56, -2.05], "Ga128": [-3.57, 0.73, -2.04], "As150": [3.5, -0.67, 2.2], "As145": [0.67, -3.5, 2.2]}}, "change of HSE06's formation energy in a cell of twice the area, eV": 0.07, "higher_forms_without_the_electronic_search": {"r²SCAN": [{"eV_higher": 0.1, "net_spin_moment_mu_B": 1, "new_bonds_angstrom": {"Ga138–H193": 1.66, "As146–H193": 1.73}, "broken_bonds_angstrom": {"Ga138–As146": 3.38}}, {"eV_higher": 0.23, "net_spin_moment_mu_B": 1, "new_bonds_angstrom": {"As150–H193": 1.51}, "broken_bonds_angstrom": {"As150–Ga158": 3.8}}]}}, {"charge": "−1", "formation_energy_eV": {"HSE06": 2.14, "HISS": 2.42, "r²SCAN": 1.91}, "in_HSE06": {"net_spin_moment_mu_B": 0, "atoms": [{"atom": "H193", "bonds_angstrom": {"Al154": 1.69}, "iao_charge": -0.25}], "new_bonds_angstrom": {"Al154–H193": 1.69}, "largest_move_of_a_host_atom_angstrom": {"within 5 Å": 0.55, "beyond": 0.11}, "included_correction_for_periodic_images_eV": 0.04, "near_atoms_angstrom": {"As130": [0.66, -0.71, -0.64], "Ga138": [-0.75, 0.68, 0.83], "H193": [0.54, -0.83, 2.29], "Ga126": [2.08, 0.71, -2.04], "Al122": [-0.75, -2.12, -2.06], "Ga142": [2.04, -2.12, 0.83], "As136": [-2.14, 2.14, -0.63], "As146": [0.66, 2.14, 2.21], "As152": [-2.28, -0.67, 2.17], "Al154": [-0.43, -1.79, 3.29], "As114": [0.67, 2.13, -3.48], "As134": [3.5, 2.13, -0.64], "As120": [-2.17, -0.7, -3.47], "Al121": [-0.76, 3.54, -2.07], "Ga128": [-3.58, 0.73, -2.04], "As135": [-2.16, -3.53, -0.63], "As150": [3.51, -0.7, 2.21], "As145": [0.7, -3.65, 2.18]}}, "change of HSE06's formation energy in a cell of twice the area, eV": 0.03, "higher_forms_without_the_electronic_search": {"r²SCAN": [{"eV_higher": 1.26, "net_spin_moment_mu_B": 0, "new_bonds_angstrom": {"Ga138–H193": 1.54}, "broken_bonds_angstrom": {"As130–Ga138": 3.73}}, {"eV_higher": 1.35, "net_spin_moment_mu_B": 0, "new_bonds_angstrom": {"As150–H193": 1.5, "Al153–Ga158": 2.72}, "broken_bonds_angstrom": {"As150–Ga158": 4.15}}]}}], "agreement_of_the_functionals": {"formation_energies_of_one_sign": "3 of 3"}, "run_times": ["r²SCAN relaxation in our DFT code (192 atoms): 116 s on 16 vCPUs (AMD EPYC).", "search of the defect's forms with the learned potential PET-MAD, 2 runs (193 atoms): 252 to 290 s each on 16 vCPUs (AMD EPYC).", "r²SCAN single point with a search for lower states in our DFT code (192 atoms): 127 s on 32 vCPUs (AMD EPYC).", "r²SCAN rough single points on the proposed forms in our DFT code, 6 runs (193 atoms): 275 to 364 s each on 16 vCPUs (AMD EPYC 9755).", "r²SCAN relaxation in our DFT code, 19 runs (193 atoms): 12 to 21 s each on one H100.", "relaxations with a learned potential, and not DFT, 6 runs (193 atoms): 6 to 9 s each on one shared H100.", "r²SCAN single point with a search for lower states in our DFT code, 3 runs (193 atoms): 15 to 21 s each on one H100.", "HSE06 relaxation in our DFT code (192 atoms): 215 s on 32 vCPUs (AMD EPYC).", "HSE06 single point with a search for lower states in our DFT code, 6 runs (192 to 193 atoms): 54 to 77 s each on one H100.", "HSE06 relaxation in our DFT code, 7 runs (193 to 385 atoms): 19 to 121 s each on one H100.", "HISS single point with a search for lower states in our DFT code, 4 runs (192 to 193 atoms): 70 to 87 s each on one H100.", "TASK single point with a search for lower states in our DFT code, 3 runs (193 atoms): 16 to 22 s each on one H100.", "TASK single point with a search for lower states in our DFT code (192 atoms): 129 s on 32 vCPUs (AMD EPYC).", "HSE06 relaxation in our DFT code (384 atoms): 46 s on one H200."]}